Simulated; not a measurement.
{"formula": "KMnBr4", "space_group": "P-1", "property": "altermagnetism and spin splitting", "method": {"name": "r²SCAN+U+rVV10 (U = 1.7 eV on Mn)", "program": "dft", "known_error": "Its classing of a given order agreed with a second analysis for all 137 antiferromagnets in our tests, so it is as sure as the calculated order and structure."}, "notes": ["These values belong to the calculated collinear order, which may well not be the real one, and another order would have others.", "The remaining notes are on the crystal's structure and ground state.", "In our tests on five chlorides and bromides, the gap in r²SCAN with a U was up to 1.5 eV too narrow.", "r²SCAN+U+rVV10 can choose the wrong magnetic order, or give one to a crystal that really has none.", "With a U, an order of the d orbitals can distort a crystal far more than it really does."], "caution": "The crystal's structure or ground state is in some doubt; see the notes after the results.", "values": {"is_altermagnet": false, "largest_spin_moment_within_a_sphere_μB": 3.99}, "structure": {"cell": {"a": 6.664, "b": 7.582, "c": 8.276, "alpha": 99.39, "beta": 102.71, "gamma": 112.91}, "sites": [["K", "2i", 0.2316, 0.1224, 0.345], ["Mn", "2i", 0.3271, 0.5938, 0.1162], ["Br", "2i", 0.0104, 0.7448, 0.0105], ["Br", "2i", 0.2523, 0.583, 0.3933], ["Br", "2i", 0.3673, 0.0623, 0.7478], ["Br", "2i", 0.3887, 0.5859, 0.8289]], "relaxed_in": "r²SCAN+U+rVV10 (U = 1.7 eV on Mn)", "starting_structure": "a calculated one from the Alexandria database"}, "ground_state": {"method": "r²SCAN+U+rVV10", "program": "dft", "energy_above_hull_meV_per_atom": 67, "magnetic_order": "antiferromagnetic", "kind_of_order_is_decided_in_this_method": false}, "notes_on_the_results": {"notes": ["In the calculated order, spins are opposed in all of the Mn–Mn pairs at 3.83 Å and in all at 3.91 Å. The real crystal's pattern can be another.", "It isn't an altermagnet, since an inversion takes one spin's atoms to the other's, which makes the two spins' bands the same at every k-point. None of the orders that were searched is one.", "The remaining notes are on the crystal's structure and ground state.", "The crystal's relaxation began in space group C2/c with 12 atoms in the primitive cell, and didn't keep that symmetry.", "The magnetic order is undecided, since the lowest states are too close to rank with confidence.", "The gap depends on the order: in r²SCAN+U+rVV10 and on the same k-points, another state, with a net moment of 4.0 μB per formula unit, has a gap that is 0.21 eV narrower."]}}